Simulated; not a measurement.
{"material": "amorphous Ni₅₀B₃₅W₁₅", "nominal_atomic_percent": {"B": 35.0, "Ni": 50.0, "W": 15.0}, "how_its_cells_were_made": "The learned potential PET-MAD-S 1.6 cooled 6 melts of about 100 atoms (starting temperature 3500 to 4100 K) at 96 to 110 K/ps, with its pressure corrected to DFT's, to 45% of their starting temperature, and then to 300 K in a few ps. VASP, in r²SCAN at one k-point, without spin, then relaxed each glass's atoms and volume at 0 K. So fast a quench leaves more disorder than a real glass has, and the composition may really crystallise or unmix.", "cell": "Number 6 of 6. One cell's values scatter about the glass's.", "atoms_in_the_cell": {"B": 36, "Ni": 51, "W": 15}, "structure": {"method": "A learned potential's quench, relaxed in r²SCAN by VASP.", "cubic_cell_side_angstrom": 9.977, "positions_angstrom": {"B": [[8.82, 4.34, 0.88], [5.07, 0.15, 9.33], [2.48, 1.75, 9.6], [0.88, 5.34, 7.57], [7.09, 9.58, 6.16], [8.1, 9.35, 3.42], [1.08, 9.83, 3.19], [0.69, 1.23, 9.12], [0.84, 1.63, 5.89], [7.19, 3.43, 7.28], [7.17, 0.65, 2.42], [0.12, 3.21, 6.02], [2.14, 8.46, 8.63], [1.09, 2.71, 0.16], [8.09, 4.95, 4.43], [3.46, 3.6, 6.63], [3.42, 5.32, 1.85], [9.48, 2.12, 4.72], [8.01, 8.19, 8.75], [4.99, 6.69, 6.45], [5.9, 0.83, 6.73], [3.39, 6.96, 2.79], [3.29, 9.32, 6.19], [6.51, 1.0, 5.16], [6.17, 4.49, 8.3], [8.22, 7.85, 0.42], [5.61, 6.26, 8.04], [1.01, 7.4, 0.89], [4.33, 3.13, 3.92], [7.93, 1.36, 4.15], [6.92, 5.96, 3.49], [3.67, 7.6, 5.9], [7.67, 1.44, 9.37], [9.86, 7.85, 6.0], [1.04, 5.65, 4.08], [5.68, 3.53, 9.97]], "Ni": [[1.59, 6.11, 2.25], [9.17, 0.79, 2.5], [4.39, 1.91, 0.17], [2.12, 8.58, 2.1], [0.82, 7.81, 4.21], [7.72, 3.65, 9.28], [9.29, 6.81, 7.61], [0.51, 3.84, 1.78], [9.06, 4.35, 7.23], [6.15, 4.22, 3.9], [5.43, 2.74, 5.99], [3.21, 9.75, 0.03], [1.19, 6.67, 9.0], [9.62, 8.43, 2.02], [7.43, 6.12, 9.05], [4.55, 8.4, 2.13], [7.86, 9.86, 0.63], [1.15, 1.89, 3.43], [0.15, 4.39, 9.37], [5.33, 6.97, 4.48], [2.02, 0.25, 5.02], [1.76, 7.8, 6.74], [7.05, 4.94, 1.41], [1.72, 4.63, 5.86], [9.36, 6.29, 0.69], [4.7, 3.72, 1.88], [4.45, 0.68, 5.12], [2.86, 2.5, 5.15], [5.55, 0.26, 1.38], [2.78, 6.41, 4.58], [4.27, 3.55, 8.39], [5.17, 6.12, 2.18], [4.3, 4.8, 5.35], [1.2, 0.18, 7.36], [6.77, 2.23, 1.01], [9.19, 2.07, 0.45], [6.11, 2.1, 8.34], [2.63, 4.21, 3.4], [3.48, 8.61, 4.2], [6.75, 7.74, 7.15], [2.55, 2.62, 1.6], [9.06, 5.93, 3.02], [8.83, 9.16, 7.17], [0.06, 3.97, 4.16], [9.63, 5.89, 5.47], [7.87, 3.1, 5.44], [6.79, 9.84, 8.29], [5.07, 5.39, 9.76], [1.17, 0.69, 1.11], [6.06, 9.45, 3.83], [5.86, 1.87, 3.44]], "W": [[1.6, 2.87, 7.75], [4.25, 8.37, 7.93], [5.87, 7.95, 9.93], [6.76, 5.37, 6.21], [3.24, 5.73, 7.66], [3.75, 1.14, 7.57], [8.21, 3.15, 2.79], [3.47, 0.74, 2.77], [9.54, 9.93, 4.97], [2.58, 4.49, 9.95], [0.11, 8.97, 9.43], [3.28, 7.13, 0.33], [7.95, 7.66, 4.87], [7.06, 7.78, 2.3], [8.97, 1.7, 7.64]]}}, "density": {"method": "The volume that VASP's r²SCAN gave after the learned potential's quench.", "known_error": "Against 31 measured amorphous metals it was 3% high on average, and its root-mean-square error in a change was 9%.", "g_per_cm3": 10.3}, "resistivity": {"method": "Calculated by the Kubo–Greenwood formula, in r²SCAN without spin, by our plane-wave PAW DFT code, at 500 eV on a shifted 3×3×3 mesh. The formula's delta function is broadened to a half-width of 0.1 eV at 1/e of its height. The conductivity is averaged over the axes. The structure is VASP's relaxed one, with no thermal motion, so the temperature enters only by the Fermi function. Spin–orbit coupling, localisation beyond the cell, and a real sample's impurities, voids and surfaces are left out.", "known_error": "It narrowly missed our bar on 93 measured amorphous metals with under 40% of Mn, Fe and Co. It was about 10% low on average, and the root-mean-square error of the logarithm was 26% (32% among films), against 53% for one constant. By a split made afterwards, the 71 that are based on transition metals give 21% against 28%, with 83% of clearly different pairs in the right order, where our bar is 85%. All ten that measure over 300 µΩ cm came out at 0.4 to 0.7 of that. Only one of the 93 held nitrogen, and none was a boride or phosphide of an early transition metal.", "at_300_k_microohm_cm": 178.0, "at_other_broadenings_microohm_cm": {"0.05 eV": 191.0, "0.2 eV": 174.0, "0.4 eV": 161.0}, "notes_on_the_results": {"cautions": ["Among the checked alloys that were calculated at 100 to 200 µΩ cm, one constant did as well as this method (22%), so a small difference from another such alloy may not be real."]}}, "density_of_states": {"method": "Our sums over the same levels, in r²SCAN without spin, by our plane-wave PAW DFT code, each broadened by exp(−x²/s²) with s = 0.15 eV, and counting both spins.", "known_error": "It wasn't checked against measurements. A measured Sommerfeld coefficient is larger than the bare one, by the electrons' coupling to vibrations and spins.", "at_the_fermi_level_per_ev_and_atom": 0.5}, "run_times": ["r²SCAN ground state and Kubo–Greenwood sums in our DFT code (102 atoms): 121 s on 16 vCPUs (AMD EPYC)."]}